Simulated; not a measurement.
{"material": "amorphous Si₅₅H₄₅ at 1.650 g/cm³", "family": "covalent amorphous films", "design": {"base": "Si", "second": "H", "second_percent": 45, "third": null, "third_percent": 0, "fourth": null, "fourth_percent": 0, "packing": 80}, "nominal_atomic_percent": {"H": 45.0, "Si": 55.0}, "method": "Learned potentials (NEPs) cooled 6 melts of about 147 atoms (starting temperature 2300 to 2500 K) at 5 to 330 K/ps, at the design's density. Of several coolings of each, the amorphous one of lowest energy was annealed by the learned potential PET-MAD. The amorphous ones were 6 from NEP89. r²SCAN+rVV10 then relaxed each glass's atoms at 0 K. Springs hindered gas molecules from forming while it was hot, and where there is Si they also hinder any O from bonding to C or H. The density is an input. So fast a quench leaves far more dangling bonds than a real film has, and the composition may really crystallise or unmix. VASP then calculated the cells in r²SCAN+rVV10 at one k-point, without spin. A cell counts as relaxed if no force is over 0.15 eV/Å. A learned potential proposes how the ions follow a strain or a field, and directions in which it slides are pinned. That can leave one cell's modulus a fifth too high. The moduli are Voigt's averages, an upper bound. Neighbours are counted within 0.4 Å of the sum of their covalent radii but not across four-membered rings, and their means are over the atoms other than hydrogen. The mean bond length averages each kind of bond's median, and leaves out bonds to hydrogen. The formation energy is from the elements' crystals and molecules, whose runs had their own cutoff and k-meshes, with no correction. The electrons' responses are plain r²SCAN's. The spectrum is of independent electrons on a finer mesh, with the empty bands raised by HSE06's shift. The index is at 633 nm, from ε∞ in a finite field, with that spectrum's dispersion. A defect's absorption can pull a cell's index below √ε∞.", "check_against_measurements": {"summary": "Against measurements on deposited films, at their measured densities, this method's mean error, and its root-mean-square error in a change, were: Young's modulus 15% high and 31% (9 cases, and 4 with no value); index 31% high and 76% (10 cases, and 7 with no value); dielectric constant κ 4% low and 23% (13 cases, and 1 with no value). Over amorphous materials of all sorts, they were 1% high and 2% for 50 bond lengths, and 1% high and 13% for 53 coordination numbers. The index did no better than predicting no change. No formation energy or thermal conductivity was compared.", "properties": {"Young's modulus": {"bar": "missed, with an error in a change of 31%, against a bar of 22% and 143% for predicting no change", "least_change_taken_as_resolved": "37%"}, "dielectric constant κ": {"bar": "missed, with an error in a change of 23%, against a bar of 15% and 40% for predicting no change", "least_change_taken_as_resolved": "27%"}, "mean bond length": {"bar": "missed, with an error in a change of 2.7% among films, against a bar of 2% and 22% for predicting no change", "least_change_taken_as_resolved": "4%"}, "mean coordination number": {"bar": "missed, with an error in a change of 13% (15% among films), against a bar of 10% and 69% for predicting no change", "least_change_taken_as_resolved": "17%"}}, "failed": {"refractive index": "an error in a change of 76%, against a bar of 3.5% and 18% for predicting no change"}}, "density_g_per_cm3": {"mean": 1.65, "standard_error": 0.0, "cells": 6}, "youngs_modulus_gpa": {"mean": 37.411, "standard_error": 1.193, "cells": 6}, "mean_coordination": {"mean": 3.979, "standard_error": 0.006, "cells": 6}, "mean_bond_length_angstrom": {"mean": 2.349, "standard_error": 0.003, "cells": 6}, "formation_energy_ev_per_atom": {"mean": 0.157, "standard_error": 0.004, "cells": 6}, "pressure_gpa": {"mean": -0.035, "standard_error": 0.21, "cells": 6}, "reuss_lower_bound_on_youngs_modulus_gpa": 34.487, "neighbours": {"H": {"Si": {"number": 1.015, "median_distance_angstrom": 1.492}}, "Si": {"H": {"number": 0.831, "median_distance_angstrom": 1.492}, "Si": {"number": 3.149, "median_distance_angstrom": 2.349}}}, "notes_on_the_results": {"remarks": ["Cell 1 gave no response to a field. Its gap in r²SCAN is under 0.25 eV, which is too narrow for a finite field.", "Cell 2 gave no response to a field. Its gap in r²SCAN is under 0.25 eV, which is too narrow for a finite field.", "Cell 3 gave no response to a field. Its gap in r²SCAN is under 0.25 eV, which is too narrow for a finite field.", "HSE06's highest filled and lowest empty levels at Γ, which may be a defect's, lie 0.12, 0.25, 0.47, 1.42 eV apart in the cells. It puts the six levels on each side of the gap 0.42 eV further apart, on average, than r²SCAN does."]}, "run_times": ["melt and quenches on learned NEPs in LAMMPS, and an anneal on PET-MAD-S 1.6, 6 runs (146 to 147 atoms): 6,146 to 6,709 s each on 4 vCPUs (AMD EPYC).", "r²SCAN+rVV10 relaxation in VASP, 6 runs (146 to 147 atoms): 309 to 954 s each on 16 vCPUs (AMD EPYC, Intel Xeon).", "r²SCAN response to a field in VASP, with no result, 3 runs: 70 to 124 s each on 16 vCPUs (AMD EPYC).", "r²SCAN+rVV10 elastic constants in VASP, 6 runs (146 to 147 atoms): 751 to 1,711 s each on 16 vCPUs (AMD EPYC, Intel Xeon).", "HSE06 levels in VASP, 4 runs (146 to 147 atoms): 102 to 495 s each on 16 vCPUs (AMD EPYC, Intel Xeon).", "r²SCAN optical spectrum in VASP, 4 runs (146 to 147 atoms): 640 to 768 s each on 16 vCPUs (AMD EPYC, Intel Xeon).", "r²SCAN response to a field in VASP (147 atoms): 1,012 s on 16 vCPUs (AMD EPYC).", "r²SCAN+rVV10 force constants in VASP (147 atoms): 729 s on 16 vCPUs (AMD EPYC)."]}